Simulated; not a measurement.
{"formula": "Na2YSbSe4", "space_group": "P2/m", "property": "Bader charges", "method": {"name": "r²SCAN+rVV10, with Bader's analysis of the density", "program": "our DFT code", "known_error": "In our tests on over 100 crystals, our DFT code's and VASP's mean charges of an element differed by 0.01 e in the median, and by about 0.3 e at most, in perchlorates, where our DFT code's match a calculation with all the electrons."}, "notes": ["Sites are numbered by element in the order of the structure's list, and are given only where an element's atoms differ by 0.05 e or more.", "A Bader charge is not an oxidation state: in a salt it's usually smaller, and in an alloy it also counts how the atoms share the space.", "Our own script averages the atoms' charges, and gives any maximum of the density on a bond between two like atoms of a non-metal or metalloid to those atoms.", "The values leave out spin–orbit coupling.", "The remaining notes are on the crystal's structure and ground state.", "The gap in r²SCAN+rVV10 is typically 20 to 30% too narrow, by our tests."], "values": {"mean_charges_e": {"Na": 0.86, "Y": 1.96, "Sb": 1.1, "Se": -1.19}, "charges_of_unlike_sites_e": {"Se1": -1.27, "Se2": -1.12}, "mean_basin_volumes_Å3": {"Na": 9.6, "Y": 15.2, "Sb": 21.7, "Se": 36.6}}, "structure": {"cell": {"a": 7.165, "b": 4.105, "c": 7.27, "beta": 108.95}, "sites": [["Na", "1a", 0, 0, 0], ["Na", "1e", 0.5, 0.5, 0], ["Y", "1f", 0, 0.5, 0.5], ["Sb", "1g", 0.5, 0, 0.5], ["Se", "2m", 0.244, 0, 0.7328], ["Se", "2n", 0.2537, 0.5, 0.2652]], "relaxed_in": "r²SCAN+rVV10", "starting_structure": "a calculated one from the Alexandria database"}, "ground_state": {"method": "r²SCAN+rVV10", "program": "our DFT code", "energy_above_hull_meV_per_atom": 12, "magnetic_order": "none"}, "run_times": {"this_property": ["Our DFT code, r²SCAN+rVV10 single point with Bader charges (8 atoms, 200 k-points): 40 s on 4 vCPUs (Intel Xeon)."]}}